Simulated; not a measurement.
{"formula": "AuS2Br2", "space_group": "P-1", "property": "band gap", "method": {"name": "HSE06, without phonons or spin–orbit coupling, but for the values that name the coupling", "program": "dft", "known_error": "In our tests on 150 semiconductors to which it gave 1 to 4 eV, HSE06 missed the measured gap by 0.3 eV on average, and was up to about 1 eV too narrow in ionic ones."}, "notes": ["HSE06's band edges were sought on its k-mesh, at points where the ground state's bands lie at or near their edges, and where its own levels pointed to a narrower gap. So a place that symmetry doesn't fix is usually taken from those bands, and is only rough.", "The change that spin–orbit coupling makes to the gap is from HSE06 made self-consistent with it.", "Coordinates of k are in the reciprocal axes of the conventional cell."], "structure": {"cell": {"a": 6.368, "b": 6.536, "c": 7.867, "alpha": 95.36, "beta": 112.49, "gamma": 109.98}, "sites": [["Au", "2i", 0.1929, 0.3354, 0.0155], ["S", "2i", 0.0717, 0.094, 0.4145], ["S", "2i", 0.2076, 0.0304, 0.8425], ["Br", "2i", 0.1975, 0.6704, 0.2279], ["Br", "2i", 0.4272, 0.6471, 0.7294]], "relaxed_in": "r²SCAN+rVV10", "starting_structure": "a calculated one from the Alexandria database"}, "values": {"band_gap_eV": 1.23, "gap_type": "indirect", "valence_top_at": "Γ", "conduction_bottom_at": "near k = (−0.41, 0.02, 0.3)", "least_direct_gap_eV": 1.31, "least_direct_gap_at": "Γ", "band_gap_with_spin_orbit_eV": 1.26, "least_direct_gap_with_spin_orbit_eV": 1.33}, "ground_state": {"method": "r²SCAN+rVV10", "program": "dft", "energy_above_hull_meV_per_atom": 1, "band_gap_eV": 0.75, "band_gap_with_spin_orbit_eV": 0.76, "magnetic_order": "none"}, "run_times": {"this_property": ["HSE06 single point with band energies, 2 runs (10 atoms): 19 s (60 k-points, bands at 11 k-points) and 19 s (12 k-points, bands at 1 k-point) on 16 vCPUs.", "HSE06+SOC single point with band energies (10 atoms, 12 k-points, bands at 1 k-point): 52 s on 16 vCPUs (Intel Xeon).", "Together these used 24 vCPU-minutes."]}}